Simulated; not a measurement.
{"formula": "Na2BaWF8", "space_group": "P-1", "property": "effective masses", "method": {"name": "r²SCAN+U without spin–orbit coupling or phonons, as the bare bands' conductivity masses, averaged over each edge's carriers at 300 K", "program": "The DFT code and BoltzTraP2 26.3.1"}, "notes": ["A carrier's mass is the harmonic mean over directions.", "The distance to the next band is the least at one k-point, among the states within 0.1 eV of the edge.", "Spin–orbit coupling on its heavy atoms can change the masses markedly.", "The moments are held in their order, which a real crystal may have lost at 300 K. Another order, even of nearly the same energy, can halve or double a heavy mass.", "Values are capped at 50 mₑ. A heavier mass is only rough, and the interpolation's noise can make it far too light.", "These masses can depend strongly on the U, and with the same U two codes differed by a quarter in one of our tests. Real carriers in such a crystal may hop as small polarons, which are left out.", "The remaining notes are on the crystal's structure and ground state.", "The gap in r²SCAN+U may be too narrow, but a U on Mo or W can also open a gap in a crystal that is really a metal.", "The magnetic orders were compared without spin–orbit coupling, which is strong on W, and can change which is lowest.", "r²SCAN+U can choose the wrong magnetic order, or give one to a crystal that really has none."], "caution": "Some of these results are doubtful; see the notes after them.", "structure": {"cell": {"a": 4.44, "b": 5.579, "c": 7.787, "alpha": 83.43, "beta": 85.78, "gamma": 86.17}, "sites": [["Na", "2i", 0.4519, 0.4607, 0.2322], ["Ba", "1a", 0, 0, 0], ["W", "1b", 0, 0, 0.5], ["F", "2i", 0.1096, 0.7668, 0.7124], ["F", "2i", 0.1745, 0.8011, 0.32], ["F", "2i", 0.3346, 0.2117, 0.4781], ["F", "2i", 0.4587, 0.259, 0.9957]], "relaxed_in": "r²SCAN+U (U = 3 eV on W)", "starting_structure": "a calculated one from the Alexandria database"}, "values": {"electron_mass_mₑ": "over 50", "electron_masses_by_direction_mₑ": {"at 9° from [110]": "over 50", "at 5° from [1−10]": "over 50", "normal to the ab plane": "over 50"}, "electron_density_of_states_mass_mₑ": 25, "effective_density_of_conduction_states_at_300_K_per_cm3": 3.2e+21, "distance_to_the_next_conduction_band_of_its_spin_eV": 0.98, "hole_mass_mₑ": "over 50", "hole_masses_by_direction_mₑ": {"at 12° from [110]": "over 50", "at 26° from [1−10]": "over 50", "at 10° from c": "over 50"}, "hole_density_of_states_mass_mₑ": 27, "effective_density_of_valence_states_at_300_K_per_cm3": 3.5e+21, "distance_to_the_next_valence_band_of_its_spin_eV": 0.24}, "ground_state": {"method": "r²SCAN+U", "program": "dft", "energy_above_hull_meV_per_atom": 69, "magnetic_order": "antiferromagnetic"}, "notes_on_the_results": {"notes": ["Electrons: 160 mₑ at 9° from [110], 180 at 5° from [1−10] and 4900 normal to the ab plane, with a harmonic mean of 250. Their density-of-states mass, with all bands and valleys, is 25.3 mₑ. At the edge's own wavevector, the next band of its spin lies 1.01 eV higher. Among the states within 0.1 eV of the edge, that vertical distance falls to about 0.98 eV.", "Holes: 510 mₑ at 12° from [110], 610 at 26° from [1−10] and 1500 at 10° from c, with a harmonic mean of 710. Their density-of-states mass, with all bands and valleys, is 26.9 mₑ. At the edge's own wavevector, the next band of its spin lies 0.27 eV lower. Among the states within 0.1 eV of the edge, that vertical distance falls to about 0.24 eV.", "The magnetic cell is twice as large as the crystal's primitive cell. That folds the bands, so the next band can be the same one, brought from another wavevector."], "on_the_method": {"known_error": "We have no test on magnets or on bands as narrow as its electrons' and holes', whose masses depend strongly on the functional and the U, and whose real carriers often hop as small polarons."}}, "run_times": {"this_property": ["r²SCAN+U single point with band energies, 5 runs (24 atoms, 112 k-points, spin-polarised): from 14 s (bands at 1 k-point) to 86 s (bands at 320 k-points) on 16 vCPUs, summing to 3.8 min.", "BoltzTraP2, band interpolation and Boltzmann transport (24 atoms, 6 bands, 82 irreducible k-points): 4 s on 4 vCPUs (AMD EPYC).", "Together these used 60 vCPU-minutes."]}}